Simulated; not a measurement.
{"material": "TaN", "structure_type": "rock salt", "space_group": "Fm-3m (225)", "method": "Plane-wave PAW DFT, on a perfect, fully ordered crystal. r²SCAN, PBEsol and RPBE each relaxed it at 0 K within its space group, and searched its primitive cell for a lower electronic or magnetic state. Each keeps its own lattice. The main method is r²SCAN, whose lattice and moments any further method takes, with no such search. Spin–orbit coupling is left out unless it's named. The linearised Boltzmann equation was solved with harmonic phonons and their couplings from density-functional perturbation theory. It leaves out thermal expansion, anharmonicity, defects, and scattering by other electrons or by spins. A mean resistivity is that of the mean conductivity. A mean free path is the Fermi surface's ρλ over the resistivity, unless it's weighted by the current.", "lab_check": "This method missed its lab check. At room temperature the main method differed from the measured phonon-limited resistivities of 10 compounds by a factor of 1.6 on average (7 too low). Studies of one compound can differ by 70%. It differed from 16 less certain values, most of which include defects' resistance, by a factor of 1.9 on average (15 too low).", "conventional_cell_by_method": {"r²SCAN": {"a_A": 4.3966}, "PBEsol": {"a_A": 4.3757}, "RPBE": {"a_A": 4.4392}}, "primitive_cell_in_r²SCAN": {"vectors_A": [[0.0, 2.1983, 2.1983], [2.1983, 0.0, 2.1983], [2.1983, 2.1983, 0.0]], "fractional_sites": [["Ta", 0.0, 0.0, 0.0], ["N", 0.5, 0.5, 0.5]]}, "doubts": ["Some of these results are doubtful; see the notes after them."], "no_result_at_295_K": {"r²SCAN": "Its harmonic phonons have imaginary modes, of up to 39i meV, beside which the resistivity has no converged value. With any such modes left out, the bulk's mean came to 16.1 µΩ cm at 295 K, which may be far off.", "PBEsol": "Its harmonic phonons have imaginary modes, of up to 32i meV, beside which the resistivity has no converged value. With any such modes left out, the bulk's mean came to 16.8 µΩ cm at 295 K, which may be far off.", "RPBE": "Its harmonic phonons have imaginary modes, of up to 32i meV, beside which the resistivity has no converged value. With any such modes left out, the bulk's mean came to 18.3 µΩ cm at 295 K, which may be far off.", "r²SCAN with spin–orbit coupling": "Its harmonic phonons have imaginary modes, of up to 39i meV, beside which the resistivity has no converged value. With any such modes left out, the bulk's mean came to 18.2 µΩ cm at 295 K, which may be far off."}, "no_result_at_373_K": {"r²SCAN": "Its harmonic phonons have imaginary modes, of up to 39i meV, beside which the resistivity has no converged value. With any such modes left out, the bulk's mean came to 20.7 µΩ cm at 373 K, which may be far off.", "PBEsol": "Its harmonic phonons have imaginary modes, of up to 32i meV, beside which the resistivity has no converged value. With any such modes left out, the bulk's mean came to 21.5 µΩ cm at 373 K, which may be far off.", "RPBE": "Its harmonic phonons have imaginary modes, of up to 32i meV, beside which the resistivity has no converged value. With any such modes left out, the bulk's mean came to 23.4 µΩ cm at 373 K, which may be far off.", "r²SCAN with spin–orbit coupling": "Its harmonic phonons have imaginary modes, of up to 39i meV, beside which the resistivity has no converged value. With any such modes left out, the bulk's mean came to 23.4 µΩ cm at 373 K, which may be far off."}, "no_result_at_673_K": {"r²SCAN": "Its harmonic phonons have imaginary modes, of up to 39i meV, beside which the resistivity has no converged value. With any such modes left out, the bulk's mean came to 37.5 µΩ cm at 673 K, which may be far off.", "PBEsol": "Its harmonic phonons have imaginary modes, of up to 31i meV, beside which the resistivity has no converged value. With any such modes left out, the bulk's mean came to 39 µΩ cm at 673 K, which may be far off.", "RPBE": "Its harmonic phonons have imaginary modes, of up to 32i meV, beside which the resistivity has no converged value. With any such modes left out, the bulk's mean came to 42.5 µΩ cm at 673 K, which may be far off.", "r²SCAN with spin–orbit coupling": "Its harmonic phonons have imaginary modes, of up to 39i meV, beside which the resistivity has no converged value. With any such modes left out, the bulk's mean came to 42 µΩ cm at 673 K, which may be far off."}, "notes_on_the_results": {"doubts": ["In PBEsol and RPBE the program warned that its phonons hadn't converged with their meshes.", "Its lattice has imaginary harmonic phonons at 295 K in r²SCAN, PBEsol, RPBE and r²SCAN with spin–orbit coupling, of up to 39i meV. Whether the real crystal keeps this structure wasn't calculated."]}, "run_times": ["r²SCAN relaxation of the crystal, with a search for lower electronic states, in the DFT code (2 atoms): 27 s on 16 vCPUs (AMD EPYC).", "PBEsol relaxation of the crystal, with a search for lower electronic states, in the DFT code (2 atoms): 10 s on one H200.", "RPBE relaxation of the crystal, with a search for lower electronic states, in the DFT code (2 atoms): 16 s on one H200.", "r²SCAN phonons and phonon-limited resistivity, in the DFT code, 3 runs (2 atoms): 157 to 783 s each on 32 vCPUs (AMD EPYC).", "PBEsol phonons and phonon-limited resistivity, in the DFT code, 2 runs (2 atoms): 142 to 239 s each on 32 vCPUs (AMD EPYC, Intel Xeon).", "RPBE phonons and phonon-limited resistivity, in the DFT code, 2 runs (2 atoms): 195 to 265 s each on 32 vCPUs (AMD EPYC, Intel Xeon).", "r²SCAN with spin–orbit coupling phonons and phonon-limited resistivity, in the DFT code, 2 runs (2 atoms): 779 to 945 s each on 32 vCPUs (AMD EPYC)."]}